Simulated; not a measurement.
{"formula": "Na2Mg2P3O9N", "space_group": "P2_13", "property": "band gap", "method": {"name": "HSE06, without phonons or spin–orbit coupling, but for the values that name the coupling", "program": "dft"}, "values": {"band_gap_eV": 7.08, "gap_type": "direct", "valence_top_at": "Γ", "conduction_bottom_at": "Γ", "least_direct_gap_eV": 7.08, "band_gap_with_spin_orbit_eV": 7.08}, "structure": {"cell": {"a": 9.238}, "sites": [["Na", "4a", 0.0377, 0.0377, 0.0377], ["Na", "4a", 0.7942, 0.7942, 0.7942], ["Mg", "4a", 0.3983, 0.3983, 0.3983], ["Mg", "4a", 0.5768, 0.5768, 0.5768], ["P", "12b", 0.0908, 0.261, 0.3415], ["O", "12b", 0.0041, 0.1333, 0.3993], ["O", "12b", 0.0132, 0.8711, 0.222], ["O", "12b", 0.0481, 0.806, 0.8263], ["N", "4a", 0.1994, 0.1994, 0.1994]], "relaxed_in": "r²SCAN", "starting_structure": "a measured one from the Crystallography Open Database"}, "ground_state": {"method": "r²SCAN", "program": "dft", "energy_above_hull_meV_per_atom": 0, "band_gap_eV": 6.01, "magnetic_order": "none"}, "notes_on_the_results": {"notes": ["Spin–orbit coupling doesn't change the gap in r²SCAN on this structure, and so is taken not to change HSE06's."], "on_the_method": {"known_error": "In our tests on 19 crystals other than halides to which it gave over 6 eV, HSE06 missed the measured gap, mostly an edge of absorption, by 0.65 eV on average, and was usually too narrow."}}, "run_times": {"this_property": ["HSE06 single point with band energies (68 atoms, 2×2×2 k-mesh, bands at 1 k-point): 20 s on 32 vCPUs (AMD EPYC).", "r²SCAN+SOC single point with band energies (68 atoms, 3×3×3 k-mesh, with a search for the band edges over many further k-points): 4.0 min on 16 vCPUs (AMD EPYC).", "Together these used 75 vCPU-minutes.", "Of these, the runs added for a study of the band edges with spin–orbit coupling (methods run: r²SCAN+SOC) used 64 vCPU-minutes.", "A calculation may also rest on runs that weren't added for it."]}}